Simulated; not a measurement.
{"formula": "CaPdCl6", "space_group": "P-31c", "property": "refractive index and optical absorption", "method": {"name": "r²SCAN+rVV10 by independent particles, moved to HSE06's gap, without excitons, local fields, phonons or spin–orbit coupling", "program": "dft", "known_error": "In our tests on 54 crystals with direct gaps over 1.2 eV, it missed the refractive index measured below the gap by 3% on average, while Abbe numbers were about a quarter too high, and absorption near the edge was often only half the measured."}, "notes": ["Local fields would lower the index and the absorption most for light polarised perpendicular to its layers. In our tests on four layered semiconductors, that index less the one within the layers was 0.2 to 0.6 too high, so a large birefringence may be half the real one, and a small one many times too small or of the wrong sign.", "If this gap lies between the filled and the empty d levels of Pd, excitations within that shell can absorb light far below it.", "The onsets share the error of HSE06's gap. We have no test on such crystals, and in our tests on nine compounds of Pd, Pt or Ir without moments, none an oxide, fluoride or chloride, HSE06 missed the measured gap by 0.3 eV on average, either way.", "Coordinates of k are in the reciprocal axes of the conventional cell.", "The remaining notes are on the crystal's structure and ground state.", "In our tests on compounds of Rh, Ir, Pd, Pt or Au with oxygen or a halogen, the gap in r²SCAN+rVV10 was typically 30 to 50% narrower than HSE06's, which may itself be too wide."], "values": {"refractive_index_at_long_wavelengths": 2.11, "electronic_permittivity": 4.46, "refractive_index_at_589_nm": 2.32, "refractive_index_at_589_nm_by_polarisation": {"across c": 2.3, "along c": 2.35}, "birefringence_at_long_wavelengths": 0.031, "birefringence_at_589_nm": 0.051, "abbe_number": 5.3, "onset_of_direct_absorption_at_1_per_μm_eV": 2.91, "onset_above_band_gap_eV": 0.13, "onset_of_direct_absorption_at_10_per_μm_eV": 3.01, "direct_absorption_at_589_nm_per_μm": 0, "efficiency_of_an_ideal_solar_cell_0.5_μm_thick_by_direct_absorption_percent": 5.5}, "structure": {"cell": {"a": 6.491, "c": 11.368}, "sites": [["Ca", "2a", 0, 0, 0.25], ["Pd", "2c", "1/3", "2/3", 0.25], ["Cl", "12i", 0.041, 0.3784, 0.1284]], "relaxed_in": "r²SCAN+rVV10", "starting_structure": "a guess, made by putting other elements into another crystal's structure, and relaxing or resizing it with learned potentials"}, "ground_state": {"method": "r²SCAN+rVV10", "program": "dft", "energy_above_hull_meV_per_atom": 0, "magnetic_order": "none"}, "notes_on_the_results": {"notes": ["Every transition is moved up by 1.01 eV, which makes the least direct gap 2.88 eV, as in HSE06. The band gap in HSE06 is 2.78 eV, and without phonons nothing is absorbed between the two.", "The transition across r²SCAN+rVV10's least direct gap, at a point near k = (0.66, −0.32, 0.35), is forbidden or nearly so: its Kane energy 2|p|²/m is under 0.01 eV. The first transition at that point whose mean Kane energy is 1 eV or more lies 2.34 eV higher.", "The polarisations' onsets lie close together: their spread, from where one reaches 1 per μm to where all do, is 0.01 eV.", "Up to 10 eV, the mean ε₂, smoothed by 0.1 eV, has peaks of 7.3 at 3.2 eV, 11 at 5.4 eV, 1.8 at 8.3 eV and 3.1 at 9.6 eV.", "Sunlight (AM1.5G) offers 3.3 mA/cm² above the band gap of 2.78 eV, of which a film 500 nm thick on a mirror, with no reflection at its front, absorbs 2.4 by direct transitions. With only the radiative loss of a perfect absorber with that gap, a film's efficiency would be 5.5%.", "The remaining notes are on the crystal's structure and ground state.", "The crystal's relaxation began in space group C2/c with 16 atoms in the primitive cell, and ended within 0.03 Å of the higher symmetry of space group P-31c."]}, "run_times": {"this_property": ["HSE06 single point with band energies (16 atoms, 24 k-points, bands at 7 k-points): 42 s on 16 vCPUs (Intel Xeon).", "r²SCAN+rVV10 single point with independent-particle optics (16 atoms, 48 k-points, 165 bands, k·p interpolation between the k-points): 41 s on 4 vCPUs (AMD EPYC).", "r²SCAN+rVV10 single point with independent-particle optics (16 atoms, 48 k-points, 1 k-point for the optics, 49 empty bands): 22 s on 4 vCPUs (AMD EPYC).", "Together these used 15 vCPU-minutes."]}}